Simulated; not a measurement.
{"formula": "Ca2Cu3", "space_group": "Immm", "property": "optical response and colour of a metal", "method": {"name": "r²SCAN", "program": "dft", "known_error": "In our tests on 21 metals, its reflectance near 633 nm missed the measured one by 4 percentage points in the median, but by 19 to 28 in copper, TiN and AuAl₂, and in an earlier test by 38 in VN."}, "notes": ["The spectrum is that of independent particles, without local fields or spin–orbit coupling. The free electrons' damping isn't calculated, but taken as 0.1 eV. The transitions between bands are smeared by 0.1 eV, and their lifetimes, which would smooth peaks and dips, are left out.", "A reflectance is a flat surface's at normal incidence, and the colour is that of its mirror reflection in daylight. They and ε are means over polarisations. The film is free-standing and has that mean ε, and the sunlight is AM1.5G. The sphere is far smaller than the wavelength, and a value for a range is a mean over photon energy. The dip is the lowest clear local minimum from 390 to 750 nm, and its place is only rough.", "r²SCAN puts the filled d bands of Cu too high, so any transitions from them begin too low, in a true metal by some tenths of an eV.", "The lowest plasmon is taken as the first energy at which ε₁ rises through zero with an ε₂ under 2, or under 5 if that zero is sharp. The strongest peak of energy loss can lie far higher. Over 8 eV ε₁ often grazes zero, so the plasmon can be many eV wide, and another zero could have counted. Its energy hasn't been tested against measurement."], "structure": {"cell": {"a": 4.337, "b": 5.055, "c": 9.033}, "sites": [["Ca", "4i", 0, 0, 0.3086], ["Cu", "2b", 0, 0.5, 0.5], ["Cu", "4g", 0, 0.247, 0]], "relaxed_in": "r²SCAN", "starting_structure": "a calculated one from the Alexandria database"}, "values": {"unscreened_plasma_energy_of_free_electrons_eV": 4.94, "least_unscreened_plasma_energy_over_polarisations_eV": 4.02, "polarisation_of_plasmon_and_onset": "along a", "lowest_plasmon_eV": 9.24, "interband_onset_eV": null, "reflectance_percent": {"450 nm": 49, "550 nm": 57, "633 nm": 66, "650 nm": 67}, "permittivity_at_633_nm": {"ε1": -9.5, "ε2": 9.0}, "dip_in_reflectance": {"wavelength_nm": 440, "reflectance_percent": 49}, "interband_ε2": {"0.5 eV": 77, "0.75 eV": 46, "1 eV": 23, "1.25 eV": 17, "1.5 eV": 14, "2 eV": 8.3, "3 eV": 6.6, "5 eV": 3.7}, "plasmonic_quality_−ε1/ε2_at_633_nm": 1.1, "colour_CIELAB": {"L*": 81, "a*": 3, "b*": 8, "C*": 9}, "sunlight_absorbed_by_an_opaque_piece_percent": 32, "daylight_through_a_10_nm_film_percent": 44, "width_of_hyperbolic_range_eV": 0.0, "absorption_of_a_small_sphere_in_water_um2_per_um3": {"400 to 700 nm": 30, "700 to 1350 nm": 6.1}, "mean_interband_ε2_from_800_to_2500_nm": 32}, "ground_state": {"method": "r²SCAN", "program": "dft", "energy_above_hull_meV_per_atom": 6, "magnetic_order": "none"}, "notes_on_the_results": {"notes": ["The free electrons' plasma energy is 4.94 eV (5.7 along a, 5.0 along b and 4.0 along c). The plasmon is given for light polarised along a, where the crystal conducts best. That polarisation's ε₁ first rises through zero at 7.18 eV, but with an ε₂ of 2.1 that is too damped to count as a plasmon. With such a loss a zero counts only if its width is under a fifth of its energy, and this one's width is 6.96 eV. The lowest zero that is sharp, or has little loss, is the plasmon at 9.24 eV.", "Up to 8 eV, the mean ε₂ of the transitions between bands has a local peak of 5.6 at 4.4 eV. For light polarised along a, the ε₂ of the transitions between bands is already over 1 at 0.3 eV, the lowest energy that is looked at, so no onset is given. A clear window, in which it stays under 1 just above the plasmon, is looked for only where the plasmon lies under 5 eV.", "At 633 nm, by axis, ε is −11 + 5.9i along a, −15 + 12i along b and −2.5 + 8.6i along c. Depending on the polarisation, it reflects 78% along a, 74% along b and 47% along c, a contrast of 31 points.", "The absorption of a small sphere of it in water has no strong, clear peak between 0.5 and 5 eV, but rises to 114 μm² per μm³ by 5 eV. The sphere's plasmon needs ε₁ near −3.5 and a small ε₂.", "From 3.59 eV to 4.43 eV, ε₁ is negative for one polarisation and positive for another, and that is the widest of several such stretches. But to count as hyperbolic it has to be larger in size than ε₂ in both, and no such range is 0.05 eV wide. Within that stretch it comes nearest at 4.16 eV, where ε is −1.3 + 5.1i along a, −2.9 + 3.3i along b and 2.7 + 5.8i along c."]}, "run_times": {"this_property": ["r²SCAN single point with independent-particle optics (5 atoms, 600 k-points, 80 bands, k·p interpolation between the k-points): 50 s on 4 vCPUs (AMD EPYC)."]}}